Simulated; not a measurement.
{"material": "amorphous SiO₂/largely crystalline HfO₂ with an oxide layer of 75% In and 25% Lu", "family": "dipole layers between amorphous silica and largely crystalline hafnia", "design": {"dopant": "In", "codopant": "Lu", "share": 25}, "added_cations_1e14_per_cm2": {"In": 5.44, "Lu": 1.81}, "method": "Learned potentials made this structure. NEP89 quenched the two films, and PET-MAD relaxed them, and then, with every mass set to 25 u, melted the middle of the stack at 5000 K, held it at 3200 K for 4.5 ps, cooled it to 1400 K in 9 ps and then to 100 K, and relaxed it. r²SCAN at 500 eV (PAW, Γ point, dipole correction) then relaxed it for up to 12 steps, towards 0.12 eV/Å. Atoms tagged 0 stayed where the potentials put them, and those tagged 2 moved as one body. The undoped stacks' and crystalline oxides' values were calculated beforehand in the DFT code, with the same PAW files. A threshold shift is the vacuum step of a blank, which is the same stack with a layer of HfO₂, less this stack's.", "check_against_measurements": "This method missed its check: for six elements, differences between mean shifts were 0.32 V off, where 0.25 was allowed and predicting no change gives 0.44. That supports a large change's direction, and not its size. The other quantities are unchecked. No measured shift was compared for In. No measured shift was compared for Lu.", "limits": "There is no silicon channel, gate metal or fixed charge, and the layer was put at the interface by hand. The potentials have no explicit long-range electrostatics. PET-MAD's energies favour large dipoles more than r²SCAN's do, so it probably exaggerates differences between layers. The slab's free faces can set its gap. The melt's height is fixed by an assumed volume for each oxide, which the added thickness mostly repeats.", "note": "This is one small glass. Its step scatters from glass to glass by 0.6 to 1.2 V, depending on the layer, so only the mean of many is a prediction. A state's shares are as the DFT code divides it among the atoms, and another division would give other shares.", "zero_of_the_shifts": "The blank only adds HfO₂ to HfO₂, which should shift nothing, yet its vacuum step lies 0.26 ± 0.05 V from that of the stack with no layer, for an unknown cause. So the zero of these shifts is unsure by about that much, and those from the blank were mostly more negative than the measured ones. This layer's mean shift is negative from the blank and positive from the stack with no layer, so the calculation doesn't show which way it moves a threshold.", "threshold_shift_of_all_cells_V": {"mean": -0.205, "standard_error": 0.072, "cells": 127, "mean_from_the_stack_with_no_layer": 0.057}, "r2SCAN": {"vacuum_step_hafnia_less_silica_eV": -2.061, "slab_gap_eV": 3.033, "highest_filled_state_shares": {"Si": 0.01, "O": 0.95, "Hf": 0.0, "In": 0.04, "Lu": 0.0}, "lowest_empty_state_shares": {"Si": 0.04, "O": 0.58, "Hf": 0.04, "In": 0.34, "Lu": 0.01}, "threshold_shift_V": 0.588, "largest_force_left_eV_per_angstrom": 0.081, "dopants": {"In": {"effective_coordination_number": 4.46, "oxygen_bond_angstrom": 2.11, "share_of_its_oxygens_on_Si": 0.52, "share_of_its_oxygens_on_Hf": 0.52}, "Lu": {"effective_coordination_number": 5.92, "oxygen_bond_angstrom": 2.239, "share_of_its_oxygens_on_Si": 0.17, "share_of_its_oxygens_on_Hf": 0.92}}, "Si_O_Si_bridges": 42, "oxygens_on_one_Si": 12, "O_O_bonds": 0}, "structure_from_the_learned_potentials": {"cell_angstrom": [10.5, 10.5, 29.0], "elements": "Si Si O O O O O Si O O Si O O O Si O O O Si O O Si Si O O O O Si O O O O Si O Si O Si O Si O O O O O Si O Si Si Si O O Si Si O O O O O O Si O O O O O Si O Si Si O Si O O O O Hf O Hf Hf Hf O O O O O O Hf Hf Hf O O O Hf Hf Hf O O O O O Hf O O O O Hf Hf O O Hf O Hf O O O Hf Hf O O O Hf Hf O O Hf O Hf Hf O Hf O Hf O O O O O O O O O O O O O O In O O In O In O O O Lu In In O In O O Lu O", "tags": "00011101010000001100100100011011000111101101111110000000010110110001011022212212211211211212211211212222111122221212121212111122212211111111222211111111111111111111", "positions_angstrom": [[7.484, 8.54, 6.173], [7.099, 0.85, 6.162], [1.597, 6.34, 5.831], [2.877, 9.133, 10.351], [1.662, 7.585, 12.819], [7.984, 10.437, 11.518], [4.735, 9.194, 8.84], [0.635, 7.37, 11.587], [6.748, 2.186, 5.296], [10.137, 2.151, 14.225], [2.865, 2.581, 6.298], [6.34, 3.605, 7.406], [8.898, 7.745, 6.22], [1.711, 3.65, 5.862], [1.023, 4.974, 6.473], [5.766, 0.5, 7.062], [1.874, 2.2, 15.527], [8.132, 4.736, 12.212], [5.43, 6.338, 5.937], [4.28, 2.982, 5.658], [6.384, 2.294, 11.186], [6.027, 9.98, 8.312], [9.657, 0.68, 7.992], [10.004, 3.182, 11.383], [5.428, 6.012, 7.552], [2.886, 7.628, 7.788], [1.308, 4.886, 8.075], [6.349, 7.289, 16.045], [1.357, 6.723, 10.257], [9.919, 5.189, 6.281], [6.691, 0.407, 9.416], [1.725, 3.66, 13.333], [6.574, 5.019, 8.189], [10.076, 2.051, 8.786], [5.82, 3.424, 5.865], [1.721, 2.698, 10.153], [6.528, 0.696, 10.973], [2.736, 0.381, 12.383], [0.866, 3.113, 14.611], [6.456, 7.503, 5.507], [3.734, 1.05, 9.976], [9.79, 5.132, 9.89], [7.07, 8.876, 7.722], [9.955, 6.876, 16.268], [5.662, 3.79, 10.9], [6.502, 4.673, 9.77], [9.494, 4.721, 11.444], [3.628, 10.423, 11.148], [9.486, 10.033, 10.761], [3.097, 2.569, 7.898], [2.08, 8.963, 5.702], [1.762, 10.338, 6.532], [2.645, 7.499, 6.183], [8.332, 1.097, 7.182], [2.472, 10.2, 7.976], [7.482, 9.965, 5.362], [10.321, 6.966, 8.232], [0.033, 0.726, 11.058], [4.007, 6.961, 5.494], [0.532, 5.861, 9.147], [10.397, 5.952, 12.21], [2.395, 1.121, 5.778], [9.36, 10.029, 9.134], [4.226, 3.561, 10.134], [0.201, 0.15, 6.862], [9.241, 6.435, 7.11], [7.943, 5.784, 7.802], [0.21, 2.184, 10.328], [3.154, 8.936, 8.71], [6.821, 7.637, 12.694], [3.192, 2.492, 9.513], [5.884, 4.93, 5.209], [5.588, 4.091, 21.774], [5.59, 7.592, 21.768], [8.115, 0.598, 21.968], [0.403, 7.458, 19.581], [8.112, 7.596, 21.965], [4.331, 0.591, 23.352], [5.509, 0.039, 15.944], [9.581, 4.094, 23.363], [2.861, 7.588, 21.959], [4.254, 9.064, 19.738], [0.426, 4.484, 15.382], [0.341, 0.604, 21.77], [4.194, 1.506, 16.05], [1.506, 5.862, 20.227], [4.333, 4.09, 23.357], [8.032, 9.379, 18.098], [2.966, 2.278, 17.503], [5.621, 2.344, 23.731], [9.724, 2.728, 19.342], [0.337, 4.092, 21.78], [9.581, 7.595, 23.352], [7.971, 2.231, 18.481], [0.737, 4.083, 19.603], [3.182, 2.337, 23.786], [1.413, 0.794, 17.956], [1.655, 2.342, 20.165], [0.373, 9.346, 23.714], [8.43, 2.201, 16.615], [1.75, 9.342, 22.247], [0.339, 7.59, 21.77], [2.865, 0.595, 21.961], [3.182, 9.34, 23.772], [7.24, 4.13, 18.303], [0.339, 0.831, 19.596], [5.6, 4.274, 19.557], [4.361, 9.143, 16.912], [8.432, 5.85, 23.785], [9.585, 0.596, 23.355], [5.592, 0.602, 21.772], [1.745, 2.342, 22.26], [10.076, 8.584, 11.272], [5.621, 9.343, 23.719], [6.518, 2.215, 20.05], [6.997, 5.844, 22.257], [5.409, 0.325, 19.677], [8.113, 4.095, 21.977], [5.271, 10.334, 11.576], [3.183, 5.844, 23.783], [5.504, 7.447, 19.654], [7.0, 9.346, 22.255], [6.549, 0.441, 17.882], [4.502, 9.831, 14.347], [8.925, 0.948, 15.191], [5.041, 6.878, 15.227], [4.33, 7.589, 23.347], [1.745, 5.839, 22.259], [8.434, 9.345, 23.783], [1.058, 5.78, 16.844], [0.372, 5.846, 23.731], [6.997, 2.346, 22.262], [1.742, 4.014, 17.833], [6.832, 9.277, 19.986], [4.405, 5.893, 19.396], [6.928, 8.811, 15.797], [1.595, 7.543, 17.98], [6.889, 5.947, 20.163], [9.392, 9.705, 14.028], [1.18, 9.378, 19.992], [8.433, 2.344, 23.791], [5.621, 5.843, 23.724], [0.373, 2.341, 23.734], [2.862, 4.091, 21.974], [4.392, 3.365, 18.332], [9.074, 7.848, 18.831], [3.47, 8.18, 15.162], [9.316, 9.996, 16.657], [5.395, 4.575, 12.275], [2.804, 0.668, 14.38], [7.378, 6.094, 15.626], [7.384, 9.291, 13.529], [10.193, 5.517, 18.527], [8.928, 0.346, 19.128], [3.794, 0.866, 18.742], [2.724, 9.484, 18.223], [10.473, 8.657, 15.425], [6.735, 5.749, 13.307], [2.243, 6.506, 15.379], [1.628, 5.637, 13.6], [7.038, 0.635, 14.567], [1.852, 9.523, 15.462], [8.284, 5.931, 17.667], [6.537, 7.379, 17.745]]}, "structure_after_r2SCAN": {"cell_angstrom": [10.5, 10.5, 29.0], "elements": "Si Si O O O O O Si O O Si O O O Si O O O Si O O Si Si O O O O Si O O O O Si O Si O Si O Si O O O O O Si O Si Si Si O O Si Si O O O O O O Si O O O O O Si O Si Si O Si O O O O Hf O Hf Hf Hf O O O O O O Hf Hf Hf O O O Hf Hf Hf O O O O O Hf O O O O Hf Hf O O Hf O Hf O O O Hf Hf O O O Hf Hf O O Hf O Hf Hf O Hf O Hf O O O O O O O O O O O O O O In O O In O In O O O Lu In In O In O O Lu O", "tags": "00011101010000001100100100011011000111101101111110000000010110110001011022212212211211211212211211212222111122221212121212111122212211111111222211111111111111111111", "positions_angstrom": [[7.484, 8.54, 6.173], [7.099, 0.85, 6.162], [1.597, 6.34, 5.831], [2.889, 9.077, 10.34], [1.442, 7.5, 12.905], [8.046, 10.412, 11.456], [4.735, 9.194, 8.84], [0.492, 7.261, 11.595], [6.748, 2.186, 5.296], [10.76, 1.768, 14.029], [2.865, 2.581, 6.298], [6.34, 3.605, 7.406], [8.898, 7.745, 6.22], [1.711, 3.65, 5.862], [1.023, 4.974, 6.473], [5.766, 0.5, 7.062], [2.49, 2.062, 15.297], [8.088, 4.497, 12.128], [5.43, 6.338, 5.937], [4.28, 2.982, 5.658], [6.396, 2.262, 11.181], [6.027, 9.98, 8.312], [9.657, 0.68, 7.992], [10.059, 3.094, 11.369], [5.428, 6.012, 7.552], [2.886, 7.628, 7.788], [1.308, 4.886, 8.075], [6.957, 7.014, 15.849], [1.313, 6.636, 10.314], [9.919, 5.189, 6.281], [6.728, 0.413, 9.386], [2.095, 3.492, 13.036], [6.574, 5.019, 8.189], [10.076, 2.051, 8.786], [5.82, 3.424, 5.865], [1.758, 2.646, 10.137], [6.572, 0.675, 10.943], [2.859, 0.221, 12.388], [1.401, 2.849, 14.366], [6.456, 7.503, 5.507], [3.76, 1.008, 9.96], [9.763, 5.06, 9.851], [7.07, 8.876, 7.722], [10.603, 6.617, 15.975], [5.677, 3.757, 10.878], [6.512, 4.661, 9.764], [9.459, 4.594, 11.387], [3.7, 10.348, 11.094], [9.522, 9.976, 10.692], [3.097, 2.569, 7.898], [2.08, 8.963, 5.702], [1.762, 10.338, 6.532], [2.645, 7.499, 6.183], [8.332, 1.097, 7.182], [2.472, 10.2, 7.976], [7.482, 9.965, 5.362], [10.321, 6.966, 8.232], [0.114, 0.627, 10.987], [4.007, 6.961, 5.494], [0.503, 5.828, 9.141], [10.322, 5.813, 12.202], [2.395, 1.121, 5.778], [9.368, 9.994, 9.081], [4.257, 3.52, 10.099], [0.201, 0.15, 6.862], [9.241, 6.435, 7.11], [7.943, 5.784, 7.802], [0.263, 2.113, 10.304], [3.154, 8.936, 8.71], [7.121, 7.442, 12.427], [3.224, 2.452, 9.499], [5.884, 4.93, 5.209], [6.208, 3.776, 21.479], [6.21, 7.277, 21.473], [8.736, 0.283, 21.674], [1.026, 7.147, 19.292], [8.733, 7.281, 21.67], [4.951, 0.276, 23.057], [6.06, -0.255, 15.756], [10.201, 3.779, 23.068], [3.481, 7.273, 21.664], [4.844, 8.76, 19.46], [0.886, 4.199, 15.153], [0.961, 0.289, 21.475], [4.718, 1.178, 15.833], [2.12, 5.55, 19.945], [4.953, 3.774, 23.062], [8.653, 9.074, 17.791], [3.546, 2.027, 17.28], [6.241, 2.028, 23.436], [10.332, 2.421, 19.073], [0.957, 3.777, 21.486], [10.202, 7.28, 23.057], [8.583, 1.925, 18.213], [1.337, 3.785, 19.316], [3.802, 2.022, 23.491], [1.99, 0.516, 17.669], [2.283, 2.047, 19.858], [0.993, 9.031, 23.42], [9.02, 1.895, 16.354], [2.37, 9.027, 21.952], [0.959, 7.275, 21.475], [3.485, 0.28, 21.666], [3.803, 9.024, 23.478], [7.864, 3.823, 18.029], [0.935, 0.537, 19.309], [6.232, 3.971, 19.273], [4.966, 8.75, 16.684], [9.052, 5.534, 23.49], [10.205, 0.28, 23.06], [6.212, 0.287, 21.477], [2.366, 2.027, 21.965], [10.002, 8.475, 11.161], [6.241, 9.028, 23.424], [7.128, 1.906, 19.771], [7.618, 5.529, 21.962], [5.998, 0.005, 19.4], [8.733, 3.78, 21.682], [5.336, 10.264, 11.495], [3.803, 5.529, 23.488], [6.087, 7.151, 19.385], [7.62, 9.031, 21.96], [7.135, 0.129, 17.612], [5.03, 9.502, 14.143], [9.438, 0.635, 14.918], [5.666, 6.558, 14.983], [4.95, 7.274, 23.052], [2.365, 5.524, 21.964], [9.054, 9.03, 23.488], [1.673, 5.515, 16.557], [0.992, 5.531, 23.436], [7.617, 2.03, 21.967], [2.357, 3.758, 17.567], [7.438, 8.972, 19.709], [5.025, 5.574, 19.132], [7.483, 8.541, 15.578], [2.252, 7.203, 17.718], [7.513, 5.645, 19.868], [9.743, 9.425, 13.72], [1.788, 9.074, 19.687], [9.054, 2.029, 23.496], [6.241, 5.528, 23.429], [0.993, 2.026, 23.439], [3.482, 3.776, 21.679], [5.031, 3.066, 18.039], [9.704, 7.566, 18.539], [4.031, 7.843, 14.959], [9.901, 9.677, 16.329], [5.361, 4.544, 12.24], [3.31, 0.364, 14.322], [7.985, 5.842, 15.436], [7.69, 9.074, 13.295], [10.812, 5.235, 18.253], [9.54, 0.04, 18.821], [4.392, 0.558, 18.46], [3.278, 9.196, 17.912], [11.019, 8.345, 14.932], [6.798, 5.633, 13.222], [2.839, 6.15, 15.021], [1.753, 5.429, 13.373], [7.485, 0.409, 14.399], [2.408, 9.185, 15.349], [8.894, 5.642, 17.417], [7.14, 7.1, 17.522]]}, "run_times": ["melt and quench of 2 cells with the learned potential PET-MAD, 64 runs (164 atoms): 2,206 to 5,253 s each on 4 vCPUs (AMD EPYC, Intel Xeon).", "r²SCAN relaxation, 128 runs (164 atoms): 121 to 874 s each on 16 vCPUs (AMD EPYC, Intel Xeon).", "HSE06 single point, 4 runs (164 atoms): 380 to 559 s each on 16 vCPUs (AMD EPYC)."]}